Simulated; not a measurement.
{"formula": "Li5TlO4", "space_group": "P4_2/nmc", "property": "point defect", "of": {"defect": "Mg on Tl's site"}, "method": {"name": "HSE06 supercell at one k-point, with the atoms held where r²SCAN left them after a search in PBEsol, and corrected for its size", "program": "VASP 6.6.1, with our DFT code for the band gap and the permittivities, and pydefect 0.10.1 for the correction"}, "notes": ["Charges from +1 to −1 were calculated, in a supercell of 160 atoms whose images lie 9.4 Å apart. There, at one mean-value k-point, away from Γ, VASP relaxed ten defect structures with PBEsol, and then, with r²SCAN, the best at each charge that the defect held. A relaxation stops, often at its first step in the second functional, once it is predicted to gain under 4 meV more in the first or 8 meV in the second, and that gain is counted. One that runs out of steps may have up to 50 meV left. The size correction (after Kumagai and Oba) uses a static permittivity of 9.1 to 12.4 by axis.", "VASP then ran HSE06 on three of the defect's structures and on the perfect cell, with the atoms held. Those are the states that were stable in r²SCAN or might become so, and the hybrid hasn't tested any other charge. The valence-band top is the perfect cell's highest level, moved by r²SCAN's step from its k-point to the true top, and the gap of 3.3 eV is HSE06's by our DFT code. These values leave out spin–orbit coupling, which hardly changes the ground state's gap.", "Only the nearest neighbours are listed, so longer bonds may be left out.", "In such a compound of Tl, HSE06's gap may be too wide as well as too narrow, and the levels' depths err with it.", "The remaining notes are on the crystal's structure and ground state.", "The gap in r²SCAN is typically 20 to 30% too narrow, by our tests."], "caution": "Some of these results are doubtful; see the notes after them.", "values": {"host_band_gap_eV": 3.3, "stable_charges": [0, -1], "transition_levels": [{"charges": "0/-1", "above_valence_band_eV": 1.19, "below_conduction_band_eV": 2.11}]}, "structure": {"origin_choice": 2, "cell": {"a": 13.197, "c": 4.707}, "sites": [["Li", "2a", 0.75, 0.25, 0.75], ["Li", "2b", 0.75, 0.25, 0.25], ["Li", "4d", 0.25, 0.25, 0.1543], ["Li", "8f", -0.0113, 0.0113, 0.25], ["Li", "8f", 0.1204, 0.8796, 0.25], ["Li", "16h", 0.11, 0.1413, 0.6849], ["Tl", "8g", 0.25, 0.5231, 0.7113], ["O", "8g", 0.25, 0.1338, 0.9117], ["O", "8g", 0.25, 0.6359, 0.0238], ["O", "16h", 0.0101, 0.1143, 0.9699]], "relaxed_in": "r²SCAN", "starting_structure": "a measured one from the Crystallography Open Database"}, "ground_state": {"method": "r²SCAN", "program": "our DFT code", "energy_above_hull_meV_per_atom": 0, "magnetic_order": "none"}, "notes_on_the_results": {"notes": ["As the Fermi level rises through the gap, the defect's charge goes from 0 to −1. (0/−1) lies 1.19 eV above the valence-band top and 2.11 eV below the conduction-band bottom. No positive state was found to be stable in the gap (though +1 misses by under 0.01 eV).", "Counting from the valence-band top, the study from r²SCAN's energies, in the same gap, has (0/−1) at 1.20 eV.", "At a charge of −1, it has 4 O at 1.99 to 2.07 Å, where Tl had 4 O at 2.09 to 2.28 Å. At a charge of 0, with one unpaired electron and 87% of the atoms' spin on one O, it has 4 O at 1.97 to 2.08 Å, where Tl had 4 O at 2.09 to 2.28 Å, and lies 0.3 Å off the site.", "At a charge of +1, HSE06 leaves a force of 0.9 eV/Å, net of any in the perfect cell, on an atom of a localised state that misses being stable by 0.00 eV, so that state might gain up to some tenths of an eV by relaxing."], "on_the_method": {"known_error": "Only two deep acceptors' levels were checked, which were 0.06 and 0.13 eV deeper than measured."}}, "run_times": {"this_property": ["Our DFT code, HSE06 single point with band energies (80 atoms, 12 k-points, bands at 2 k-points): 6.7 min on 32 vCPUs (Intel Xeon).", "Our DFT code, r²SCAN single point with band energies (80 atoms, 32 k-points, bands at 4 k-points): 31 s on 16 vCPUs (Intel Xeon).", "Our DFT code, r²SCAN DFPT Γ-point phonons, permittivity and Born charges with their ground state (80 atoms, 16 k-points, further k-points of its own for the field's response): 6.9 min on 16 vCPUs (Intel Xeon).", "pydefect, finite-size charge corrections, 11 runs: 3 to 4 s each on 4 vCPUs, summing to 39 s.", "Its runs, timed or not, include those on the perfect crystal, and the semilocal search for the defect's structures."]}}